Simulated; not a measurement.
{"formula": "SrCaPt2Ga4", "space_group": "Amm2", "property": "Bader charges", "method": {"name": "r²SCAN, with Bader's analysis of the density", "program": "our DFT code", "known_error": "In our tests on over 100 crystals, our DFT code's and VASP's mean charges of an element differed by 0.01 e in the median, and by about 0.3 e at most, in perchlorates, where our DFT code's match a calculation with all the electrons."}, "notes": ["Sites are numbered by element in the order of the structure's list, and are given only where an element's atoms differ by 0.05 e or more.", "A Bader charge is not an oxidation state: in a salt it's usually smaller, and in an alloy it also counts how the atoms share the space.", "Our own script averages the atoms' charges, and gives any maximum of the density on a bond between two like atoms of a non-metal or metalloid to those atoms.", "Electrons between the atoms, as in an electride, count as an atom's unless the density has a maximum there.", "The values leave out spin–orbit coupling."], "values": {"mean_charges_e": {"Sr": 1.37, "Ca": 1.41, "Pt": -1.57, "Ga": 0.09}, "charges_of_unlike_sites_e": {"Pt1": -1.51, "Pt2": -1.62}, "mean_basin_volumes_Å3": {"Sr": 18.4, "Ca": 14.5, "Pt": 26.2, "Ga": 19.7}}, "structure": {"cell": {"a": 7.225, "b": 4.207, "c": 10.801}, "sites": [["Sr", "2a", 0, 0, 0], ["Ca", "2b", 0.5, 0, 0.1205], ["Pt", "2a", 0, 0, 0.2772], ["Pt", "2b", 0.5, 0, 0.8439], ["Ga", "4c", 0.1975, 0, 0.7185], ["Ga", "4c", 0.3098, 0, 0.3984]], "relaxed_in": "r²SCAN", "starting_structure": "a calculated one from the Open Quantum Materials Database"}, "ground_state": {"method": "r²SCAN", "program": "our DFT code", "energy_above_hull_meV_per_atom": 29, "magnetic_order": "none"}, "run_times": {"this_property": ["Our DFT code, r²SCAN single point with Bader charges (8 atoms, 540 k-points): 48 s on 4 vCPUs (AMD EPYC)."]}}